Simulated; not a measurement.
{"formula": "BiVO4", "space_group": "I4_1/a", "property": "lattice thermal conductivity", "of": {"temperature_K": 300}, "method": {"name": "the phonons' Boltzmann equation with three-phonon, four-phonon and isotope scattering, and wave-like tunnelling between branches, on forces from r²SCAN", "program": "The DFT code, phono3py 4.13 and FourPhonon 1.3, with our own scripts for the force constants", "known_error": "In our test of r²SCAN near 300 K on 7 crystals with such strongly damped phonons, it was typically a factor of 1.4 from the measured value, and mostly too low."}, "notes": ["The conductivity is a mean over directions, for the perfect lattice as it is at 0 K, whether or not that survives to this temperature.", "The force constants were fitted to the forces in 118 randomly displaced supercells, with Born charges found by perturbation theory with r²SCAN.", "The strongest bonds set the cubic forces' share, which says little of a loosely held atom.", "The carriers' medians are weighted by the heat that each mode carries, and that of the free path needn't be the product of the other two. These medians follow whichever modes still carry the heat, so more scattering can raise them.", "Branches are counted from the lowest at each wavevector.", "The phonons' mesh has 810 wavevectors, and a listed mode's share of the heat is that of all its equivalent wavevectors together. The modes nearest Γ also stand for the longer waves that the mesh misses, so their shares, and those of the lowest frequencies, depend on the mesh. The four-phonon rates are sampled at random, so the lifetime and share of a mode that is scattered mostly that way can be far off.", "Tunnelling between branches is in the conductivity, and is left out of the shares of the heat and of the medians. Tunnelling isn't calculated again for any figure in grains, with one isotope or without four-phonon scattering.", "The grains' walls are taken to scatter every phonon.", "Wavevectors q are in the reciprocal axes of the conventional cell.", "The vibrations are calculated without spin–orbit coupling, which can shift them with such heavy atoms.", "The remaining notes are on the crystal's structure and ground state.", "With spin–orbit coupling a gap in r²SCAN is usually too narrow, so it needn't be nearer the real one than the gap without."], "caution": "Some of these results are doubtful; see the notes after them.", "structure": {"origin_choice": 2, "cell": {"a": 5.121, "c": 11.621}, "sites": [["Bi", "4a", 0, 0.25, 0.125], ["V", "4b", 0, 0.25, 0.625], ["O", "16f", 0.1391, 0.0011, 0.7037]], "relaxed_in": "r²SCAN", "starting_structure": "a calculated one from the Materials Project"}, "values": {"conductivity_W_per_m_K": 1.7, "conductivity_by_axis_W_per_m_K": {"a": 1.8, "b": 1.8, "c": 1.4}, "isotopically_pure_conductivity_W_per_m_K": 1.7, "conductivity_in_100_nm_grains_W_per_m_K": 1.6, "lattice_thermal_diffusivity_mm2_per_s": 0.66, "isochoric_heat_capacity_MJ_per_m3_K": 2.52, "heat_carriers": {"median_free_path_nm": 1.0, "median_speed_km_per_s": 2.0, "median_lifetime_ps": 0.5, "percent_of_heat_capacity_that_carries_half_the_heat": 11}, "frequency_below_which_heat_is_carried_cm-1": {"50%": 129, "90%": 374}, "percent_of_heat_by_frequency_cm-1": {"0 to 50": 30, "50 to 100": 12, "100 to 150": 12, "150 to 200": 10, "200 to 250": 9, "250 to 300": 6, "300 to 350": 7, "350 to 400": 7, "400 to 450": 3, "over 450": 4}, "percent_of_heat_by_branch": {"1": 12, "2": 13, "3": 8, "4": 2, "5": 4, "6": 4, "7 to 36": 56}, "modes_that_carry_the_most_heat": [{"branch": 2, "at": "q = (1/9, 0, 0)", "equivalent_wavevectors": 4, "frequency_cm-1": 22, "speed_km_per_s": 3.2, "lifetime_ps": 10, "percent_of_heat": 2.9}, {"branch": 1, "at": "q = (1/9, 0, 1/5)", "equivalent_wavevectors": 8, "frequency_cm-1": 22, "speed_km_per_s": 2.2, "lifetime_ps": 13, "percent_of_heat": 2.7}, {"branch": 2, "at": "q = (1/9, 0, 1/5)", "equivalent_wavevectors": 8, "frequency_cm-1": 26, "speed_km_per_s": 2.6, "lifetime_ps": 8.0, "percent_of_heat": 2.2}, {"branch": 3, "at": "q = (1/9, 0, 0)", "equivalent_wavevectors": 4, "frequency_cm-1": 38, "speed_km_per_s": 4.8, "lifetime_ps": 3.4, "percent_of_heat": 2.1}, {"branch": 3, "at": "q = (1/9, 0, 1/5)", "equivalent_wavevectors": 8, "frequency_cm-1": 46, "speed_km_per_s": 4.3, "lifetime_ps": 2.4, "percent_of_heat": 1.8}, {"branch": 3, "at": "q = (0, 0, 1/5)", "equivalent_wavevectors": 2, "frequency_cm-1": 29, "speed_km_per_s": 4.9, "lifetime_ps": 7.8, "percent_of_heat": 1.8}, {"branch": 1, "at": "q = (1/9, 0, 0)", "equivalent_wavevectors": 4, "frequency_cm-1": 18, "speed_km_per_s": 2.3, "lifetime_ps": 12, "percent_of_heat": 1.7}, {"branch": 1, "at": "q = (1/9, 1/9, 1/5)", "equivalent_wavevectors": 8, "frequency_cm-1": 26, "speed_km_per_s": 2.2, "lifetime_ps": 7.2, "percent_of_heat": 1.3}], "heat_capacity_weighted_anharmonic_linewidth_percent_of_frequency": 6.4, "cubic_forces_at_classical_thermal_displacements_percent_of_harmonic": 14, "four_phonon_percent_of_heat_carrying_phonons_scattering": 20, "tunnelling_percent_of_conductivity": 38}, "measured": ["The measured thermal conductivity of the lattice is 1.74 W/(m K), at room temperature, by the laser flash method, on a dense polycrystal, for the crystal whose published structure has space group C2/c (Nataf et al., arXiv:2307.14641, 2023).", "Defects scatter too, so a real sample's value tends to lie below a perfect crystal's.", "Measured on BiVO4 (C2/c): thermal conductivity 1.74 W/(m K) (polycrystal, 96% dense, 295 K, laser flash diffusivity with DSC heat capacity)."], "ground_state": {"method": "r²SCAN", "program": "dft", "energy_above_hull_meV_per_atom": 0, "magnetic_order": "none"}, "notes_on_the_results": {"notes": ["The conductivity would be 17% higher without four-phonon scattering, and unchanged in the relaxation-time approximation.", "Our own correction for the longest sound waves, which phono3py's mesh samples poorly, gives 5% of the conductivity.", "At 300 K its phonons are strongly damped. Heat then also shifts their frequencies, which is left out, and can change the value by a third or more.", "A separate calculation of its harmonic spectrum, by frozen waves, found no imaginary mode at its own wavevectors.", "The remaining notes are on the crystal's structure and ground state.", "The crystal's relaxation began in space group C2/c with 12 atoms in the primitive cell, and ended within 0.03 Å of the higher symmetry of space group I4_1/a.", "Without spin–orbit coupling, a wide gap in r²SCAN of an oxide of Bi is typically within about 10% of the measured edge of absorption."]}, "run_times": {"this_property": ["Drawing of randomly displaced supercells: 1 s on 4 vCPUs (Intel Xeon).", "r²SCAN single point, 44 runs: from 7 s (36 atoms, 18 k-points) to 36 s (60 atoms, 2×2×2 k-mesh) on 16 vCPUs, summing to 11 min.", "r²SCAN single point, 78 runs: from 12 s (36 atoms, 2×2×2 k-mesh) to 80 s (60 atoms, 4 k-points) on 4 vCPUs, summing to 51 min.", "r²SCAN DFPT permittivity and Born charges with their ground state (12 atoms, 128 k-points, 128-point k-mesh for the field's response in a reduced basis): 3.6 min on 16 vCPUs (AMD EPYC).", "phono3py and FourPhonon, phonon Boltzmann transport with three-phonon scattering and randomly sampled four-phonon processes, after a fit of force constants to given forces (12 atoms, 810 three-phonon q-points): 3.5 min on 16 vCPUs (Intel Xeon).", "Together these used 8.2 vCPU-hours."]}}